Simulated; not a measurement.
{"material": "amorphous SiO₂/largely crystalline HfO₂ with an oxide layer of 75% Ta and 25% Pr", "family": "dipole layers between amorphous silica and largely crystalline hafnia", "design": {"dopant": "Pr", "codopant": "Ta", "share": 75}, "added_cations_1e14_per_cm2": {"Pr": 1.81, "Ta": 5.44}, "method": "Learned potentials made this structure. NEP89 quenched the two films, and PET-MAD relaxed them, and then, with every mass set to 25 u, melted the middle of the stack at 5000 K, held it at 3200 K for 4.5 ps, cooled it to 1400 K in 9 ps and then to 100 K, and relaxed it. r²SCAN in our DFT code at 500 eV (PAW, Γ point, dipole correction) then relaxed it for up to 12 steps, towards 0.12 eV/Å. Atoms tagged 0 stayed where the potentials put them, and those tagged 2 moved as one body. The undoped stacks' and crystalline oxides' values were calculated beforehand in our DFT code, with the same PAW files. A threshold shift is the vacuum step of a blank, which is the same stack with a layer of HfO₂, less this stack's. The learned potential is poor for open 4f shells, so it melted La in place of Pr, and only the DFT relaxation tells the two apart. There Pr is trivalent, with its 4f electrons held in the core, so their levels are left out of the gap.", "check_against_measurements": "This method missed its check: for six elements, differences between mean shifts were 0.32 V off, where 0.25 was allowed and predicting no change gives 0.44. That supports a large change's direction, and not its size. The other quantities are unchecked. No measured shift was compared for Pr.", "limits": "There is no silicon channel, gate metal or fixed charge, and the layer was put at the interface by hand. The potentials have no explicit long-range electrostatics. PET-MAD's energies favour large dipoles more than r²SCAN's do, so it probably exaggerates differences between layers. The slab's free faces can set its gap. The melt's height is fixed by an assumed volume for each oxide, which the added thickness mostly repeats.", "note": "This is one small glass. Its step scatters from glass to glass by 0.6 to 1.2 V, depending on the layer, so only the mean of many is a prediction. A state's shares are as our DFT code divides it among the atoms, and another division would give other shares.", "caution": "Some of these results are doubtful; see the notes after them.", "zero_of_the_shifts": "The blank only adds HfO₂ to HfO₂, which should shift nothing, yet its vacuum step lies 0.26 ± 0.05 V from that of the stack with no layer, for an unknown cause. So the zero of these shifts is unsure by about that much, and those from the blank were mostly more negative than the measured ones. This layer's mean shift is negative from the blank and positive from the stack with no layer, so the calculation doesn't show which way it moves a threshold.", "threshold_shift_of_all_cells_V": {"mean": -0.26, "standard_error": 0.074, "cells": 127, "mean_from_the_stack_with_no_layer": 0.009}, "r2SCAN": {"vacuum_step_hafnia_less_silica_eV": -0.132, "slab_gap_eV": 3.232, "highest_filled_state_shares": {"O": 0.95, "Si": 0.0, "Hf": 0.05, "Ta": 0.0, "Pr": 0.0}, "lowest_empty_state_shares": {"O": 0.36, "Si": 0.01, "Hf": 0.1, "Ta": 0.53, "Pr": 0.0}, "threshold_shift_V": -1.144, "largest_force_left_eV_per_angstrom": 0.097, "dopants": {"Pr": {"effective_coordination_number": 5.29, "oxygen_bond_angstrom": 2.413, "share_of_its_oxygens_on_Si": 0.4, "share_of_its_oxygens_on_Hf": 0.4}, "Ta": {"effective_coordination_number": 4.78, "oxygen_bond_angstrom": 1.921, "share_of_its_oxygens_on_Si": 0.18, "share_of_its_oxygens_on_Hf": 0.79}}, "Si_O_Si_bridges": 44, "oxygens_on_one_Si": 8, "O_O_bonds": 0}, "structure_from_the_learned_potentials": {"cell_angstrom": [10.5, 10.5, 30.0], "elements": "O O O O O O Si O Si Si Si O O O O O Si Si Si O O O O O O Si Si Si O O O Si O O O O Si O O O O Si O O O O Si Si O O Si Si O O Si O O O O O Si Si Si Si O O O Si O O O Si O O Hf O O Hf Hf Hf O O O Hf O O O O Hf O O O Hf O O Hf O O O O Hf O Hf O O Hf O O O O O O Hf Hf Hf O Hf Hf O O O Hf Hf O Hf O O O Hf O Hf O O O O O O O O Hf Hf O O Hf Ta O Pr Ta O O O O O O Ta O Ta Ta O Pr O O O O O O O Ta O O", "tags": "01000110010010111010110110011101111010000110111101110000110000011010101022221112112112212212212122211122122221112211111112221112121121212122221111111111111111111111111111", "positions_angstrom": [[2.609, 7.785, 8.403], [8.825, 8.358, 11.747], [5.663, 5.964, 8.62], [4.306, 8.141, 6.455], [8.296, 1.01, 6.292], [6.137, 7.563, 15.559], [8.626, 1.491, 11.623], [8.242, 5.737, 7.615], [5.286, 4.387, 8.554], [9.829, 4.175, 11.757], [10.488, 8.053, 6.569], [6.395, 3.799, 7.544], [2.625, 2.769, 12.67], [2.153, 3.563, 5.835], [5.416, 3.729, 9.993], [1.179, 9.651, 9.746], [2.242, 4.131, 11.948], [8.825, 5.439, 6.129], [1.189, 8.086, 9.286], [3.838, 4.085, 7.892], [5.133, 1.153, 10.479], [1.59, 7.474, 13.337], [0.274, 1.742, 6.125], [7.525, 2.066, 10.582], [6.268, 5.767, 13.629], [6.728, 1.001, 6.622], [0.624, 3.317, 6.369], [5.813, 7.314, 13.935], [8.025, 6.95, 9.776], [9.89, 0.744, 10.932], [6.477, 1.127, 8.25], [5.851, 0.123, 9.428], [0.706, 4.385, 12.574], [6.772, 9.636, 10.417], [5.963, 3.116, 12.35], [6.797, 8.0, 7.639], [0.971, 3.35, 9.449], [1.538, 8.068, 6.051], [9.853, 0.628, 8.319], [2.889, 5.972, 6.38], [6.051, 10.086, 6.198], [2.851, 6.529, 13.532], [1.346, 1.771, 9.526], [4.785, 4.361, 5.475], [6.543, 8.446, 12.965], [2.122, 4.117, 10.303], [2.548, 5.082, 16.365], [0.323, 0.53, 9.616], [9.567, 6.902, 5.831], [10.083, 3.707, 10.228], [7.451, 9.285, 11.879], [9.25, 7.022, 10.856], [9.976, 4.324, 5.799], [4.895, 9.647, 8.519], [7.15, 6.618, 8.432], [6.222, 2.207, 5.638], [4.217, 7.408, 13.727], [3.114, 5.456, 12.322], [7.487, 4.775, 5.366], [0.604, 3.731, 7.923], [3.409, 4.463, 6.358], [5.507, 8.925, 7.201], [6.265, 3.812, 5.924], [5.971, 2.504, 10.858], [2.654, 5.565, 14.84], [0.049, 7.833, 8.221], [9.109, 2.848, 12.432], [2.859, 7.511, 6.819], [9.098, 5.632, 11.728], [9.984, 9.557, 6.22], [7.924, 0.257, 12.478], [9.77, 0.587, 6.712], [8.844, 3.657, 22.62], [1.851, 8.908, 22.627], [7.095, 10.321, 23.105], [3.595, 1.262, 24.634], [1.748, 7.262, 19.265], [1.946, 9.107, 20.335], [8.679, 3.224, 20.59], [5.346, 2.408, 24.208], [9.514, 5.968, 17.887], [7.176, 7.596, 20.488], [3.6, 8.953, 24.585], [4.761, 2.526, 16.637], [0.132, 9.852, 21.049], [1.848, 6.186, 22.817], [7.097, 6.512, 24.63], [4.996, 7.607, 18.605], [7.096, 5.071, 23.104], [1.847, 3.658, 22.623], [9.463, 8.157, 16.221], [5.349, 3.655, 22.621], [3.596, 10.32, 23.109], [9.639, 7.518, 19.731], [8.846, 8.906, 22.624], [8.297, 6.041, 19.637], [0.098, 6.512, 24.632], [5.345, 0.934, 22.82], [7.097, 1.263, 24.63], [9.759, 4.917, 20.615], [0.179, 0.938, 18.762], [2.036, 10.425, 14.719], [8.845, 2.409, 24.205], [3.598, 3.703, 24.579], [3.71, 4.98, 20.866], [1.849, 7.657, 24.21], [1.847, 0.935, 22.819], [0.096, 1.263, 24.632], [3.598, 6.51, 24.63], [2.95, 9.715, 18.504], [7.307, 6.807, 17.742], [4.013, 2.166, 21.037], [0.096, 10.322, 23.108], [3.597, 5.071, 23.104], [8.789, 9.146, 20.471], [9.833, 3.249, 15.98], [5.258, 3.676, 20.482], [0.314, 7.534, 17.82], [7.131, 4.741, 20.956], [9.029, 1.164, 17.443], [1.094, 5.396, 17.013], [5.347, 7.658, 24.206], [1.847, 2.408, 24.208], [0.096, 8.954, 24.583], [5.492, 8.81, 20.388], [5.382, 0.063, 19.105], [7.059, 10.132, 20.984], [8.846, 0.932, 22.817], [3.543, 6.381, 19.472], [5.345, 8.906, 22.621], [7.653, 8.63, 16.676], [6.8, 2.357, 20.185], [5.347, 6.183, 22.815], [7.814, 9.488, 18.492], [7.094, 8.954, 24.58], [5.725, 4.619, 16.084], [7.097, 3.705, 24.582], [0.273, 9.432, 18.595], [0.094, 3.705, 24.579], [0.096, 5.073, 23.105], [8.847, 7.658, 24.209], [8.847, 6.185, 22.818], [0.426, 3.014, 18.759], [7.22, 0.979, 18.781], [6.063, 3.87, 14.08], [4.364, 2.654, 18.642], [1.488, 2.229, 14.594], [3.721, 1.073, 19.615], [5.483, 5.058, 18.845], [7.575, 10.299, 15.57], [4.669, 2.808, 14.614], [3.706, 10.114, 20.988], [1.618, 8.378, 16.39], [8.382, 3.928, 18.617], [10.034, 4.129, 17.601], [7.515, 2.908, 14.675], [5.631, 6.107, 17.319], [8.461, 1.484, 15.666], [0.371, 7.225, 10.484], [0.314, 8.972, 14.321], [2.821, 3.492, 16.401], [1.835, 0.939, 19.871], [9.046, 1.233, 19.955], [3.567, 5.974, 17.28], [6.635, 1.906, 17.067], [3.704, 7.768, 20.807], [4.064, 0.682, 16.467], [2.49, 10.12, 16.652], [9.88, 0.915, 14.619], [1.298, 0.992, 16.99]]}, "structure_after_r2SCAN": {"cell_angstrom": [10.5, 10.5, 30.0], "elements": "O O O O O O Si O Si Si Si O O O O O Si Si Si O O O O O O Si Si Si O O O Si O O O O Si O O O O Si O O O O Si Si O O Si Si O O Si O O O O O Si Si Si Si O O O Si O O O Si O O Hf O O Hf Hf Hf O O O Hf O O O O Hf O O O Hf O O Hf O O O O Hf O Hf O O Hf O O O O O O Hf Hf Hf O Hf Hf O O O Hf Hf O Hf O O O Hf O Hf O O O O O O O O Hf Hf O O Hf Ta O Pr Ta O O O O O O Ta O Ta Ta O Pr O O O O O O O Ta O O", "tags": "01000110010010111010110110011101111010000110111101110000110000011010101022221112112112212212212122211122122221112211111112221112121121212122221111111111111111111111111111", "positions_angstrom": [[2.609, 7.785, 8.403], [8.866, 8.425, 11.68], [5.663, 5.964, 8.62], [4.306, 8.141, 6.455], [8.296, 1.01, 6.292], [6.231, 7.802, 15.428], [8.676, 1.568, 11.553], [8.242, 5.737, 7.615], [5.286, 4.387, 8.554], [9.87, 4.234, 11.734], [10.488, 8.053, 6.569], [6.395, 3.799, 7.544], [2.838, 3.035, 12.608], [2.153, 3.563, 5.835], [5.412, 3.719, 9.977], [1.198, 9.672, 9.711], [2.313, 4.326, 11.866], [8.825, 5.439, 6.129], [1.195, 8.096, 9.284], [3.838, 4.085, 7.892], [5.192, 1.164, 10.505], [1.642, 7.778, 13.174], [0.274, 1.742, 6.125], [7.587, 2.107, 10.479], [6.309, 5.98, 13.486], [6.728, 1.001, 6.622], [0.624, 3.317, 6.369], [5.846, 7.506, 13.837], [8.03, 6.949, 9.771], [9.955, 0.806, 10.909], [6.477, 1.127, 8.25], [5.859, 0.135, 9.422], [0.764, 4.439, 12.527], [6.848, 9.673, 10.333], [6.138, 3.196, 12.294], [6.797, 8.0, 7.639], [1.007, 3.388, 9.441], [1.538, 8.068, 6.051], [9.853, 0.628, 8.319], [2.889, 5.972, 6.38], [6.051, 10.086, 6.198], [2.865, 6.796, 13.381], [1.39, 1.806, 9.503], [4.785, 4.361, 5.475], [6.57, 8.613, 12.871], [2.15, 4.22, 10.227], [2.71, 5.388, 16.224], [0.363, 0.563, 9.59], [9.567, 6.902, 5.831], [10.125, 3.761, 10.209], [7.517, 9.377, 11.803], [9.266, 7.057, 10.842], [9.976, 4.324, 5.799], [4.895, 9.647, 8.519], [7.15, 6.618, 8.432], [6.222, 2.207, 5.638], [4.255, 7.624, 13.62], [3.075, 5.736, 12.147], [7.487, 4.775, 5.366], [0.604, 3.731, 7.923], [3.409, 4.463, 6.358], [5.507, 8.925, 7.201], [6.265, 3.812, 5.924], [6.042, 2.527, 10.841], [2.66, 5.808, 14.672], [0.049, 7.833, 8.221], [9.134, 2.915, 12.37], [2.859, 7.511, 6.819], [9.123, 5.68, 11.729], [9.984, 9.557, 6.22], [7.978, 0.341, 12.404], [9.77, 0.587, 6.712], [9.037, 3.963, 22.471], [2.044, 9.214, 22.478], [7.287, 10.628, 22.956], [3.787, 1.568, 24.485], [1.922, 7.59, 19.126], [2.131, 9.414, 20.206], [8.851, 3.538, 20.445], [5.539, 2.715, 24.059], [9.684, 6.276, 17.732], [7.357, 7.915, 20.339], [3.793, 9.259, 24.436], [4.959, 2.813, 16.545], [0.317, 10.161, 20.898], [2.04, 6.492, 22.668], [7.29, 6.818, 24.48], [5.183, 7.896, 18.461], [7.289, 5.377, 22.955], [2.04, 3.964, 22.474], [9.6, 8.472, 16.092], [5.542, 3.961, 22.472], [3.788, 10.627, 22.96], [9.815, 7.828, 19.575], [9.039, 9.212, 22.474], [8.462, 6.355, 19.481], [0.29, 6.818, 24.483], [5.538, 1.24, 22.671], [7.289, 1.569, 24.481], [9.924, 5.236, 20.441], [0.38, 1.256, 18.641], [2.228, 10.746, 14.616], [9.038, 2.715, 24.056], [3.79, 4.01, 24.43], [3.906, 5.305, 20.715], [2.041, 7.963, 24.06], [2.039, 1.242, 22.67], [0.288, 1.57, 24.483], [3.791, 6.816, 24.481], [3.138, 10.011, 18.376], [7.48, 7.101, 17.585], [4.203, 2.464, 20.913], [0.289, 10.629, 22.959], [3.79, 5.377, 22.954], [8.98, 9.449, 20.33], [10.074, 3.535, 15.848], [5.431, 3.987, 20.346], [0.474, 7.843, 17.701], [7.308, 5.056, 20.799], [9.232, 1.458, 17.311], [1.296, 5.699, 16.953], [5.54, 7.964, 24.056], [2.039, 2.715, 24.058], [0.288, 9.26, 24.434], [5.675, 9.113, 20.247], [5.56, 0.375, 18.976], [7.25, 10.453, 20.816], [9.039, 1.239, 22.668], [3.708, 6.7, 19.319], [5.538, 9.212, 22.472], [7.784, 8.918, 16.532], [6.975, 2.676, 20.03], [5.54, 6.489, 22.666], [7.99, 9.784, 18.318], [7.287, 9.261, 24.431], [5.895, 4.864, 15.96], [7.289, 4.012, 24.432], [0.435, 9.755, 18.444], [0.286, 4.011, 24.43], [0.289, 5.379, 22.956], [9.04, 7.964, 24.059], [9.04, 6.491, 22.669], [0.6, 3.332, 18.657], [7.412, 1.268, 18.673], [6.211, 4.085, 13.97], [4.509, 2.967, 18.515], [1.675, 2.53, 14.56], [3.906, 1.377, 19.491], [5.641, 5.341, 18.689], [7.743, 10.601, 15.429], [4.826, 3.039, 14.52], [3.899, 10.413, 20.85], [1.777, 8.692, 16.254], [8.558, 4.233, 18.462], [10.226, 4.439, 17.476], [7.703, 3.208, 14.608], [5.805, 6.386, 17.168], [8.655, 1.765, 15.552], [0.388, 7.227, 10.467], [0.471, 9.312, 14.292], [3.005, 3.804, 16.278], [2.022, 1.21, 19.758], [9.229, 1.545, 19.814], [3.759, 6.323, 17.062], [6.818, 2.191, 16.965], [3.89, 8.067, 20.653], [4.272, 0.969, 16.349], [2.697, 10.42, 16.532], [10.069, 1.188, 14.486], [1.533, 1.317, 16.89]]}, "notes_on_the_results": {"known_limit": "Where our DFT code holds a lanthanide's 4f shell in the core, it uses pslibrary's PAW files with an added f projector. That projector was set by agreement with VASP, so a repeat in VASP isn't wholly independent. "}, "run_times": ["melt and quench of 2 cells with the learned potential PET-MAD, 64 runs (170 atoms): 3,091 to 5,997 s each on 4 vCPUs (AMD EPYC, Intel Xeon).", "r²SCAN relaxation in our DFT code, 128 runs (170 atoms): 136 to 836 s each on 16 vCPUs (AMD EPYC, Intel Xeon).", "HSE06 single point in our DFT code, 4 runs (170 atoms): 491 to 578 s each on 16 vCPUs (AMD EPYC)."]}